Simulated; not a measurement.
{"formula": "Ba2GdTaO6", "space_group": "C2/m", "property": "band gap", "method": {"name": "HSE06, without phonons or spin–orbit coupling, but for the values that name the coupling", "program": "dft", "known_error": "In our tests on 35 oxides of early transition metals to which it gave over 4 eV, HSE06's gap was always wider than the measured one, mostly an edge of absorption, by 1.0 eV on average."}, "notes": ["That is with the moments along c, and is only an estimate, since a magnet's band edges may be other states in the two methods.", "Coordinates of k are in the reciprocal axes of the conventional cell.", "The remaining notes are on the crystal's structure and ground state.", "r²SCAN can choose the wrong magnetic order, or give one to a crystal that really has none."], "caution": "The crystal's structure or ground state is in some doubt; see the notes after the results.", "structure": {"cell": {"a": 10.399, "b": 6.007, "c": 6.037, "beta": 125.36}, "sites": [["Ba", "4i", 0.2495, 0, 0.7474], ["Gd", "2a", 0, 0, 0], ["Ta", "2d", 0, 0.5, 0.5], ["O", "4i", 0.267, 0, 0.2195], ["O", "8j", 0.0247, 0.2656, 0.2924]], "relaxed_in": "r²SCAN", "starting_structure": "a calculated one from the Open Quantum Materials Database"}, "values": {"band_gap_eV": 5.01, "gap_type": "direct", "valence_top_at": "Γ", "conduction_bottom_at": "Γ", "least_direct_gap_eV": 5.01, "band_gap_with_spin_orbit_eV": 4.9}, "ground_state": {"method": "r²SCAN", "program": "dft", "energy_above_hull_meV_per_atom": 0, "band_gap_eV": 3.87, "band_gap_with_spin_orbit_eV": 3.76, "magnetic_order": "ferromagnetic", "kind_of_order_is_decided_in_this_method": false}, "notes_on_the_results": {"notes": ["Both edges belong to the majority spin.", "The valence bands are as high at the zone-boundary point k = (0.5, 0.5, −0.5), to within 0.01 eV.", "The gap with spin–orbit coupling is HSE06's, less the 0.11 eV that the coupling takes from the gap in r²SCAN on this structure.", "The remaining notes are on the crystal's structure and ground state.", "The magnetic order is undecided, since the lowest states are too close to rank with confidence.", "The gap depends on the order: in r²SCAN and on the same k-points, another state, with opposed spins and no net moment, has a gap that is 0.21 eV wider."]}, "run_times": {"this_property": ["HSE06 single point with band energies (10 atoms, 3×3×3 k-mesh, bands at 6 k-points, spin-polarised): 20 s on 16 vCPUs (Intel Xeon)."]}}